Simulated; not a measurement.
{"formula": "Y6MnSi2S14", "space_group": "P3", "property": "surface energy and band edges", "of": {"face": "(0 1 -1 1)", "terminations": ["YS2 (out of YS3), with S at 0.30 Å beneath it as cut", "S (out of YS3), with Y at 0.20 Å, YS at 0.70 Å, 2 S at 1.59 Å, YS at 1.96 Å, Mn at 2.34 Å, SiS at 2.49 Å, 2 S at 2.76 Å, YS2 at 2.98 Å, Si at 3.30 Å, YS at 4.27 Å, S at 4.39 Å, YS3 at 4.70 Å and Y at 4.93 Å beneath it as cut"]}, "method": {"name": "r²SCAN on a slab", "program": "dft"}, "notes": ["The cut shares one plane's atoms unevenly between the two sides, and a face that ends in a whole plane can have very different values.", "The cut breaks 16.8 Y–S (2.79 to 3.20 Å) bonds per nm², for the two new faces together.", "The slab's two sides differ, so its energy and stress are their means, and any pair of numbers is in the order of the terminations.", "The slab is bare and stoichiometric. A learned potential (PET-OMat) chose its cut.", "The remaining notes are on the crystal's structure and ground state.", "r²SCAN can choose the wrong magnetic order, or give one to a crystal that really has none."], "caution": "Some of these results are doubtful; see the notes after them.", "values": {"mean_surface_energy_J_per_m2": null, "ionisation_energy_eV": null, "electron_affinity_eV": null}, "structure": {"cell": {"a": 9.864, "c": 5.675}, "sites": [["Y", "3d", 0.1296, 0.3573, 0], ["Y", "3d", 0.3586, 0.229, 0.5053], ["Mn", "1a", 0, 0, 0.2815], ["Si", "1b", "1/3", "2/3", 0.4115], ["Si", "1c", "2/3", "1/3", 0.9192], ["S", "1b", "1/3", "2/3", 0.7812], ["S", "1c", "2/3", "1/3", 0.2883], ["S", "3d", 0.0909, 0.2503, 0.527], ["S", "3d", 0.1066, 0.5841, 0.2637], ["S", "3d", 0.2498, 0.1569, 0.0433], ["S", "3d", 0.5222, 0.1069, 0.77]], "relaxed_in": "r²SCAN", "starting_structure": "a calculated one from the Materials Project", "slab": {"atoms": 138, "thickness_A": 28.4, "surface_cell": {"a": 9.86, "b": 11.38, "gamma": 115.7}}}, "ground_state": {"method": "r²SCAN", "program": "dft", "energy_above_hull_meV_per_atom": 0, "magnetic_order": "antiferromagnetic"}, "notes_on_the_results": {"notes": ["As cut, the slab has an electric field inside, from a polar cut or from charge that passes between its sides, and it wasn't relaxed. Another termination of this face needn't have one. Such a field tilts a slab's levels, and makes its energy depend on its thickness. So its figures are unreliable, and none is given as a value.", "The remaining notes are on the crystal's structure and ground state.", "Without a U, the gap in r²SCAN of a compound with moments on an open d shell can be several times too narrow."], "on_the_method": {"known_error": "None applies, since it gives no value."}}, "run_times": {"this_property": ["The learned potential PET-OMat, first guess at the structure, which DFT may not use (46 atoms): 11 s on 4 vCPUs (AMD EPYC).", "The learned potential PET-OMat, screening and relaxations of candidate slabs, 5 runs: from 88 s (at most 96 atoms, 1 face) to 6.2 min (at most 200 atoms, 5 faces) on 16 vCPUs, summing to 17 min.", "r²SCAN single point, 23 runs (spin-polarised): from 23 s (46 atoms, 18 k-points) to 21 min (138 atoms, 6 k-points, cell with vacuum) on 16 vCPUs, summing to 1.8 h.", "r²SCAN single point, 6 runs (138 atoms, spin-polarised, cell with vacuum): from 9.2 min to 32 min (both of those: 30 k-points) on 32 vCPUs, summing to 98 min.", "r²SCAN relaxation in a fixed cell, 5 runs (4 k-points, spin-polarised, cell with vacuum): from 87 s (92 atoms, 6 steps) to 5.9 min (138 atoms, 6 steps) on 16 vCPUs, summing to 18 min.", "r²SCAN single point with band energies, 3 runs (spin-polarised): from 45 s (46 atoms, 12 k-points, bands at 1 k-point) to 14 min (138 atoms, 4 k-points, bands at 14 k-points, cell with vacuum) on 16 vCPUs (Intel Xeon), summing to 24 min.", "HSE06 single point with band energies (46 atoms, 8 k-points, bands at 5 k-points, spin-polarised): 8.5 min on 32 vCPUs (AMD EPYC).", "HSE06 single point, 2 runs (92 atoms, 4 k-points, spin-polarised, cell with vacuum): 7.8 to 9.6 min each on 16 vCPUs (AMD EPYC).", "Together these used 105 vCPU-hours.", "These runs were for 8 cuts of its faces together."]}}